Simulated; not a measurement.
{"formula": "KZnSb", "space_group": "P6_3/mmc", "property": "lattice thermal conductivity", "of": {"temperature_K": 300}, "method": {"name": "the phonons' Boltzmann equation with three-phonon, four-phonon and isotope scattering, and wave-like tunnelling between branches, on forces from r²SCAN+rVV10", "program": "The DFT code, phono3py 4.13 and FourPhonon 1.3, with our own scripts for the force constants", "known_error": "In our test of r²SCAN near 300 K on 44 crystals that are bonded in three dimensions, it lay typically 13% above single crystals' measured values and 50% above polycrystals', and one in ten was off by a factor of 2."}, "notes": ["The conductivity is a mean over directions, for the perfect lattice as it is at 0 K, whether or not that survives to this temperature.", "The force constants were fitted to the forces in 92 randomly displaced supercells, with Born charges found by perturbation theory with r²SCAN.", "The strongest bonds set the cubic forces' share, which says little of a loosely held atom.", "The carriers' medians are weighted by the heat that each mode carries, and that of the free path needn't be the product of the other two. These medians follow whichever modes still carry the heat, so more scattering can raise them.", "The carriers' speed along a direction is only its part that way, and the figures that name no direction are of the mean.", "Branches are counted from the lowest at each wavevector.", "The phonons' mesh has 2,023 wavevectors, and a listed mode's share of the heat is that of all its equivalent wavevectors together. The modes nearest Γ also stand for the longer waves that the mesh misses, so their shares, and those of the lowest frequencies, depend on the mesh. The four-phonon rates are sampled at random, so the lifetime and share of a mode that is scattered mostly that way can be far off.", "Tunnelling between branches is in the conductivity, and is left out of the shares of the heat and of the medians.", "The grains' walls are taken to scatter every phonon. The values by axis within one grain include tunnelling.", "Wavevectors q are in the reciprocal axes of the conventional cell.", "The values leave out spin–orbit coupling.", "The remaining notes are on the crystal's structure and ground state.", "Without spin–orbit coupling, a narrow gap in r²SCAN+rVV10 of a compound of Sb, Te, Hg or Tl can be too wide as well as too narrow.", "With spin–orbit coupling a gap in r²SCAN+rVV10 is usually too narrow, so it needn't be nearer the real one than the gap without."], "caution": "Some of these results are doubtful; see the notes after them.", "structure": {"cell": {"a": 4.507, "c": 10.37}, "sites": [["K", "2a", 0, 0, 0], ["Zn", "2c", "1/3", "2/3", 0.25], ["Sb", "2d", "1/3", "2/3", 0.75]], "relaxed_in": "r²SCAN+rVV10", "starting_structure": "a measured one from the Crystallography Open Database"}, "values": {"conductivity_W_per_m_K": 3.1, "conductivity_by_axis_W_per_m_K": {"a": 4.2, "b": 4.2, "c": 1.0}, "isotopically_pure_conductivity_W_per_m_K": 3.2, "conductivity_in_100_nm_grains_W_per_m_K": 2.2, "conductivity_by_axis_within_one_100_nm_grain_W_per_m_K": {"a": 2.9, "b": 2.9, "c": 0.67}, "frequency_below_which_heat_is_carried_in_100_nm_grains_cm-1": {"50%": 61, "90%": 118}, "percent_of_heat_by_the_lowest_three_branches_in_100_nm_grains": 42, "lattice_thermal_diffusivity_mm2_per_s": 2.4, "isochoric_heat_capacity_MJ_per_m3_K": 1.32, "heat_carriers": {"median_free_path_nm": 24, "median_speed_km_per_s": 2.3, "median_lifetime_ps": 11, "percent_of_heat_capacity_that_carries_half_the_heat": 1.6}, "heat_carriers_along_the_best_direction": {"median_speed_km_per_s": 1.8, "median_lifetime_ps": 10, "percent_of_heat_capacity_that_carries_half_the_heat": 1.2}, "heat_carriers_along_the_worst_direction": {"median_speed_km_per_s": 1.5, "median_lifetime_ps": 15, "percent_of_heat_capacity_that_carries_half_the_heat": 0.32}, "frequency_below_which_heat_is_carried_cm-1": {"50%": 51, "90%": 107}, "percent_of_heat_by_frequency_cm-1": {"0 to 20": 10, "20 to 40": 24, "40 to 60": 25, "60 to 80": 22, "80 to 100": 7, "100 to 120": 6, "120 to 140": 3, "over 140": 4}, "percent_of_heat_by_branch": {"1": 7, "2": 17, "3": 30, "4": 11, "5": 12, "6": 5, "7 to 18": 18}, "modes_that_carry_the_most_heat": [{"branch": 3, "at": "q = (1/17, 0, 0)", "equivalent_wavevectors": 6, "frequency_cm-1": 24, "speed_km_per_s": 4.8, "lifetime_ps": 86, "percent_of_heat": 7.8}, {"branch": 2, "at": "q = (1/17, 0, 0)", "equivalent_wavevectors": 6, "frequency_cm-1": 13, "speed_km_per_s": 2.6, "lifetime_ps": 150, "percent_of_heat": 4.1}, {"branch": 3, "at": "q = (1/17, 0, 1/7)", "equivalent_wavevectors": 12, "frequency_cm-1": 26, "speed_km_per_s": 4.4, "lifetime_ps": 24, "percent_of_heat": 3.2}, {"branch": 3, "at": "q = (1/17, 1/17, 1/7)", "equivalent_wavevectors": 12, "frequency_cm-1": 42, "speed_km_per_s": 4.2, "lifetime_ps": 21, "percent_of_heat": 2.0}, {"branch": 5, "at": "q = (2/17, 1/17, 1/7)", "equivalent_wavevectors": 24, "frequency_cm-1": 62, "speed_km_per_s": 4.0, "lifetime_ps": 12, "percent_of_heat": 1.9}, {"branch": 4, "at": "q = (2/17, 0, 1/7)", "equivalent_wavevectors": 12, "frequency_cm-1": 48, "speed_km_per_s": 4.4, "lifetime_ps": 19, "percent_of_heat": 1.9}, {"branch": 3, "at": "q = (0, 0, 1/7)", "equivalent_wavevectors": 2, "frequency_cm-1": 13, "speed_km_per_s": 2.7, "lifetime_ps": 190, "percent_of_heat": 1.9}, {"branch": 3, "at": "q = (1/17, 1/17, 0)", "equivalent_wavevectors": 6, "frequency_cm-1": 41, "speed_km_per_s": 4.4, "lifetime_ps": 28, "percent_of_heat": 1.6}], "heat_capacity_weighted_anharmonic_linewidth_percent_of_frequency": 2.3, "cubic_forces_at_classical_thermal_displacements_percent_of_harmonic": 22, "four_phonon_percent_of_heat_carrying_phonons_scattering": 17, "tunnelling_percent_of_conductivity": 2}, "ground_state": {"method": "r²SCAN+rVV10", "program": "dft", "energy_above_hull_meV_per_atom": 0, "magnetic_order": "none"}, "notes_on_the_results": {"notes": ["The conductivity would be 24% higher without four-phonon scattering, and 3% lower in the relaxation-time approximation.", "Our own correction for the longest sound waves, which phono3py's mesh samples poorly, gives 9% of the conductivity.", "By the fitted force constants, the lowest optical mode at Γ is 42 cm⁻¹, moving the atoms mostly perpendicular to c, with 64% of its kinetic energy on Sb and 36% on Zn; and the lowest mode of the waves that double the cell, at A, is 28 cm⁻¹, moving the atoms mostly perpendicular to c, with 58% of its kinetic energy on Sb, 31% on Zn and 11% on K. Under 40 cm⁻¹ the fit can be off by tens of cm⁻¹, and can hide a weak instability. A mode can be low because its atoms are heavy, so these shares needn't show which atom is held most loosely.", "A separate calculation of its harmonic spectrum, by frozen waves, found no imaginary mode at its own wavevectors."]}, "run_times": {"this_property": ["Drawing of randomly displaced supercells: 1 s on 4 vCPUs (Intel Xeon).", "r²SCAN+rVV10 single point, 70 runs: from 6 s (24 atoms, 12 k-points) to 16 s (30 atoms, 30 k-points) on 16 vCPUs (AMD EPYC), summing to 11 min.", "r²SCAN+rVV10 single point, 26 runs: from 14 s (18 atoms, 16 k-points) to 20 s (24 atoms, 8 k-points) on 4 vCPUs (AMD EPYC), summing to 7.1 min.", "r²SCAN DFPT permittivity and Born charges with their ground state (6 atoms, 147 k-points, 605-point k-mesh for the density and further k-points of its own for the field's response): 2.3 min on 4 vCPUs (AMD EPYC).", "phono3py and FourPhonon, phonon Boltzmann transport with three-phonon scattering and randomly sampled four-phonon processes, after a fit of force constants to given forces (6 atoms, 2,023 three-phonon q-points): 2.2 min on 16 vCPUs (Intel Xeon).", "Together these used 4.1 vCPU-hours."]}}